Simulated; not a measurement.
{"formula": "MgIr", "space_group": "Pm-3m", "property": "relaxed structure and formation energy", "method": {"name": "r²SCAN", "program": "our DFT code", "known_error": "On alloys and other crystals with few anions or none in our tests, it missed measured formation enthalpies by 0.05 eV per atom and volumes by 1.5% on average. Its competing phases and elements may have used any of our builds. Put on one zero, their energies agreed within 0.13 meV per atom in nine of ten, but about one magnetic run in fifty ended in another state."}, "notes": ["A learned potential took the relaxation's first steps, and DFT finished it. No distortion of lower symmetry was looked for, except any that an order of spins or orbitals brings, so the crystal may be unstable against one.", "The values with spin–orbit coupling rest on a further run, with no atom moved. All the others leave it out. In our tests on six compounds, our DFT code and VASP differed by 0.01 eV per atom on average in the coupling's effect on the formation energy.", "The hull is built from a list of measured and predicted phases of these elements, in the same method. Most of those were relaxed by a learned potential and then loosely by DFT, which in a few left the potential's cell as it was.", "In our tests the cohesive energies of 22 transition metals missed by 0.4 eV per atom on average, and a compound carries its elements' errors in proportion.", "The states at the Fermi level are averaged over about 0.1 eV.", "The formation energy is relative to hcp Mg and fcc Ir."], "values": {"formation_energy_eV_per_atom": -0.294, "energy_above_hull_meV_per_atom": 107, "cohesive_energy_eV_per_atom": 4.71, "band_gap_eV": 0.0, "states_at_fermi_level_per_eV_per_atom": 0.75, "unenhanced_sommerfeld_coefficient_mJ_per_K2_per_mol_of_atoms": 1.76, "density_g_per_cm3": 12.19, "volume_Å3_per_atom": 14.75, "magnetic_order": "none", "formation_energy_with_spin_orbit_eV_per_atom": -0.273, "band_gap_with_spin_orbit_eV": 0.0, "states_at_fermi_level_with_spin_orbit_per_eV_per_atom": 0.8, "dimensions_of_bonding": 3, "is_polar": false, "nearest_neighbours_Å": {"Mg–Ir": 2.68}, "neighbours": {"Mg": "8 Ir at 2.68 Å and 6 Mg at 3.09 Å", "Ir": "8 Mg at 2.68 Å and 6 Ir at 3.09 Å"}, "lowest_mixture_of_other_formulas": [{"formula": "Mg2Ir3", "space_group": "C2/m", "share_of_atoms": 0.714, "formation_energy_eV_per_atom": -0.377, "structure_is_from": "the Materials Project"}, {"formula": "Mg3Ir", "space_group": "P6_3cm", "share_of_atoms": 0.286, "formation_energy_eV_per_atom": -0.35, "structure_is_from": "the Materials Project"}], "energy_above_that_mixture_meV_per_atom": 75}, "structure": {"cell": {"a": 3.09}, "sites": [["Mg", "1a", 0, 0, 0], ["Ir", "1b", 0.5, 0.5, 0.5]], "relaxed_in": "r²SCAN", "before_relaxation": {"source": "a calculated one from the Open Quantum Materials Database", "space_group": "Pm-3m", "cell": {"a": 3.111}, "sites": [["Mg", "1a", 0, 0, 0], ["Ir", "1b", 0.5, 0.5, 0.5]]}}, "notes_on_the_results": {"notes": ["The crystal lies 107 meV per atom above another structure of this formula, one from the Materials Project in space group Cmce. That structure has a formation energy of −0.401 eV per atom and 16.4 Å³ per atom, and is listed with 152 atoms in its primitive cell. On its own mesh of k-points, that structure's gap is zero in r²SCAN.", "The relaxed crystal is itself among the listed phases, one built by analogy with a form of MgRh.", "No lower state came from starting with parallel or opposed spins."]}, "run_times": {"relaxation_and_ground_state": ["The learned potential PET-MAD, first guess at the structure, which DFT may not use (2 atoms): 21 s on 4 vCPUs (AMD EPYC).", "Our DFT code, r²SCAN single point, 7 runs: from 4 s (2 atoms, 2,048 k-points, light settings) to 8 s (4 atoms, 1,024 k-points, spin-polarised, light settings) on 4 vCPUs (Intel Xeon), summing to 41 s.", "Our DFT code, r²SCAN relaxation, 2 runs (2 atoms): 7 s (3,456 k-points, 5 steps) and 10 s (6,750 k-points, 4 steps) on 4 vCPUs (Intel Xeon).", "Our DFT code, r²SCAN single point with band energies (2 atoms, 1,458 k-points, bands at 231 k-points): 9 s on 4 vCPUs (Intel Xeon).", "Our DFT code, r²SCAN single point with density of states (2 atoms, 4,394 k-points): 9 s on 4 vCPUs (Intel Xeon).", "Our DFT code, r²SCAN+SOC single point with density of states (2 atoms, 4,394 k-points): 15 s on 4 vCPUs (Intel Xeon).", "Together these used 7.5 vCPU-minutes."]}}